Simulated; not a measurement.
{"series": "Fluorite oxides with 2 Y on cation sites, 2 Gd on cation sites and 2 anion vacancies, in a cell of 32 formula units, stress-free", "what_changes": "the host", "about": "These values are gathered from the members' own records, and the series may have further members that aren't given here. A pair of members is compared in the methods that have both. The methods disagree on it if two put it in opposite orders, each by more than any stated margin, and it's otherwise too close to tell if one is within that margin. Signs are counted likewise. A percentage is null where the mean size is within the margin. Agreement between methods doesn't show that they're right.", "quantities": [{"quantity": "the monoclinic (P2₁/c) phase's energy over the polar phase's, in meV per formula unit", "methods_and_checks": ["DFT, from structures that the learned potential PET-MAD proposed. Each semilocal functional has its own relaxations, and any other method is a single point on those of r²SCAN+rVV10. The nearest checks against measurements follow, for r²SCAN+rVV10. The tetragonal phase's energy over the monoclinic's at 0 K, against the heats of that change in hot HfO2 and ZrO2: 28% too high on 2 values (mark 30%); the change is 98% off. This missed our marks. Whether the dopants with which one lab found a high remanent polarisation (Y, La, Sr, Ba, Nd, Sm and Er) favour polar over monoclinic HfO2, at 6.25%, more than those with a low one (Al, Ga, In, Mg, Co and Ni): 42 of 42 pairs go the right way. This met our marks. The order within either group wasn't tested. Which way HfO2's phases move with more Y, Sr, Ba, Mg or Ce, against experiment: 5 of 6 go the right way. This met our marks. The wrong one is Mg's."], "members": [{"member": "Hf0.5Zr0.5O2", "r²SCAN": -28.9, "PBEsol": -28.7, "LDA": -15.1, "HSE06": -39.3}, {"member": "HfO2", "r²SCAN": -34.5, "PBEsol": -33.1, "LDA": -21.0, "HSE06": -42.8}, {"member": "ZrO2", "note": "Its own record lists a doubt. Of two searches for the stress-free polar phase, before any neutral vacancy was added, the less distorted cell was kept, which lay 16% of the way to another phase or variant. The other, at 28%, was 18 meV per formula unit lower in r²SCAN+rVV10.", "r²SCAN": -40.7, "PBEsol": -41.2, "LDA": -29.5, "HSE06": -52.0}]}, {"quantity": "the tetragonal (P4₂/nmc) phase's energy over the polar phase's, in meV per formula unit", "methods_and_checks": ["DFT, from structures that the learned potential PET-MAD proposed. Each semilocal functional has its own relaxations, and any other method is a single point on those of r²SCAN+rVV10. The nearest checks against measurements follow, for r²SCAN+rVV10. The tetragonal phase's energy over the monoclinic's at 0 K, against the heats of that change in hot HfO2 and ZrO2: 28% too high on 2 values (mark 30%); the change is 98% off. This missed our marks. Whether the dopants with which one lab found a high remanent polarisation (Y, La, Sr, Ba, Nd, Sm and Er) favour polar over monoclinic HfO2, at 6.25%, more than those with a low one (Al, Ga, In, Mg, Co and Ni): 42 of 42 pairs go the right way. This met our marks. The order within either group wasn't tested. Which way HfO2's phases move with more Y, Sr, Ba, Mg or Ce, against experiment: 5 of 6 go the right way. This met our marks. The wrong one is Mg's."], "members": [{"member": "Hf0.5Zr0.5O2", "note": "In r²SCAN+rVV10 the tetragonal cell is nearer to the cubic phase than to the tetragonal one. Its own record lists a doubt. The cell that is listed as tetragonal is so only on average. It has distorted with the cell's own period, and only 62% of the Hf and Zr that could have eight bonds keep them. An undistorted tetragonal phase would lie higher.", "r²SCAN": -19.4, "PBEsol": -25.3, "LDA": -41.6, "HSE06": -20.5}, {"member": "HfO2", "note": "Its own record lists a doubt. The cell that is listed as tetragonal is so only on average. It has distorted with the cell's own period, and only 62% of the Hf and Zr that could have eight bonds keep them. An undistorted tetragonal phase would lie higher.", "r²SCAN": -9.2, "PBEsol": -14.4, "LDA": -26.6, "HSE06": -13.5}, {"member": "ZrO2", "note": "Its own record lists a doubt. Of two searches for the stress-free polar phase, before any neutral vacancy was added, the less distorted cell was kept, which lay 16% of the way to another phase or variant. The other, at 28%, was 18 meV per formula unit lower in r²SCAN+rVV10.", "r²SCAN": -46.5, "PBEsol": -51.2, "LDA": -74.3, "HSE06": -45.7}]}, {"quantity": "the polar phase's gap, in eV", "methods_and_checks": ["DFT, from structures that the learned potential PET-MAD proposed. Each semilocal functional has its own relaxations, and any other method is a single point on those of r²SCAN+rVV10. The gap counts a defect's level. The nearest checks against measurements follow. The HSE06 gap, against a film of Hf0.5Zr0.5O2: 6% too high on 1 value (mark 10%). This met our marks."], "members": [{"member": "Hf0.5Zr0.5O2", "r²SCAN+rVV10": 4.12, "r²SCAN": 4.16, "PBEsol": 3.7, "LDA": 3.69, "HSE06": 5.25}, {"member": "HfO2", "r²SCAN+rVV10": 4.2, "r²SCAN": 4.26, "PBEsol": 3.77, "LDA": 3.76, "HSE06": 5.34}, {"member": "ZrO2", "note": "Its own record lists a doubt. Of two searches for the stress-free polar phase, before any neutral vacancy was added, the less distorted cell was kept, which lay 16% of the way to another phase or variant. The other, at 28%, was 18 meV per formula unit lower in r²SCAN+rVV10.", "r²SCAN+rVV10": 3.89, "r²SCAN": 3.95, "PBEsol": 3.47, "LDA": 3.47, "HSE06": 4.99}], "agreement": {"margin": 0.03, "all methods": {"on_each_member's_sign": {"agree": 3, "disagree": 0}, "on_each_pair's_order": {"agree": 3, "disagree": 0}}, "r²SCAN against r²SCAN+rVV10": {"on_each_member's_sign": {"agree": 3, "disagree": 0}, "on_each_pair's_order": {"agree": 3, "disagree": 0}, "mean_difference": 0.0533, "mean_absolute_difference_as_percent_of_the_mean_size": 1.3, "mean_absolute_difference_in_changes_between_members_as_percent_of_their_mean_size": 6.5}, "PBEsol against r²SCAN+rVV10": {"on_each_member's_sign": {"agree": 3, "disagree": 0}, "on_each_pair's_order": {"agree": 3, "disagree": 0}, "mean_difference": -0.423, "mean_absolute_difference_as_percent_of_the_mean_size": 10.4, "mean_absolute_difference_in_changes_between_members_as_percent_of_their_mean_size": 3.2}, "LDA against r²SCAN+rVV10": {"on_each_member's_sign": {"agree": 3, "disagree": 0}, "on_each_pair's_order": {"agree": 3, "disagree": 0}, "mean_difference": -0.43, "mean_absolute_difference_as_percent_of_the_mean_size": 10.6, "mean_absolute_difference_in_changes_between_members_as_percent_of_their_mean_size": 6.5}, "HSE06 against r²SCAN+rVV10": {"on_each_member's_sign": {"agree": 3, "disagree": 0}, "on_each_pair's_order": {"agree": 3, "disagree": 0}, "mean_difference": 1.12, "mean_absolute_difference_as_percent_of_the_mean_size": 27.6, "mean_absolute_difference_in_changes_between_members_as_percent_of_their_mean_size": 12.9}}}, {"quantity": "the barrier to uniform reversal across the cation planes, in meV per formula unit", "methods_and_checks": ["DFT, from structures that the learned potential PET-MAD proposed. Each semilocal functional has its own relaxations, and any other method is a single point on those of r²SCAN+rVV10. A barrier is its top over the starting state, so it leaves out the larger climb from any lower structure on the way. Barriers have no measured values. The nearest checks against measurements follow, for r²SCAN+rVV10. The steepest slope of a uniform reversal's energy against its polarisation, on the route where it's least, against the coercive fields along c of (111) HfO2 films with Ce, Y or Zr: 7.7 times as large on 5 values (mark 50%). This missed our marks. Films switch by nuclei and moving walls."], "members": [{"member": "Hf0.5Zr0.5O2", "note": "Its own record lists a doubt. In LDA, the reversed state of the route across the cation planes relaxed to a structure nearer to the tetragonal phase.", "r²SCAN+rVV10": 166.8, "r²SCAN": 175.0, "PBEsol": 163.9, "HSE06": 191.9}, {"member": "HfO2", "r²SCAN+rVV10": 181.4, "r²SCAN": 190.1, "PBEsol": 176.8, "LDA": 177.1, "HSE06": 204.7}, {"member": "ZrO2", "note": "No value, as the reversed state relaxed to a structure nearer to the tetragonal phase."}], "agreement": {"margin": 2.0, "all methods": {"on_each_member's_sign": {"agree": 2, "disagree": 0}, "on_each_pair's_order": {"agree": 1, "disagree": 0}}, "r²SCAN against r²SCAN+rVV10": {"on_each_member's_sign": {"agree": 2, "disagree": 0}, "on_each_pair's_order": {"agree": 1, "disagree": 0}, "mean_difference": 8.45, "mean_absolute_difference_as_percent_of_the_mean_size": 4.9, "mean_absolute_difference_in_changes_between_members_as_percent_of_their_mean_size": 3.4}, "PBEsol against r²SCAN+rVV10": {"on_each_member's_sign": {"agree": 2, "disagree": 0}, "on_each_pair's_order": {"agree": 1, "disagree": 0}, "mean_difference": -3.75, "mean_absolute_difference_as_percent_of_the_mean_size": 2.2, "mean_absolute_difference_in_changes_between_members_as_percent_of_their_mean_size": 11.6}, "HSE06 against r²SCAN+rVV10": {"on_each_member's_sign": {"agree": 2, "disagree": 0}, "on_each_pair's_order": {"agree": 1, "disagree": 0}, "mean_difference": 24.2, "mean_absolute_difference_as_percent_of_the_mean_size": 13.9, "mean_absolute_difference_in_changes_between_members_as_percent_of_their_mean_size": 12.3}}}, {"quantity": "the barrier on the lowest free path found, in meV per formula unit", "methods_and_checks": ["DFT, from structures that the learned potential PET-MAD proposed. Each semilocal functional has its own relaxations, and any other method is a single point on those of r²SCAN+rVV10. A barrier is its top over the starting state, so it leaves out the larger climb from any lower structure on the way. On a free path the rows of atoms needn't reverse in step, so its barrier depends on the cell's size. The main method is r²SCAN+rVV10. The other methods have only the saddle that is highest in the main one. Barriers have no measured values. The nearest checks against measurements follow, for r²SCAN+rVV10. The steepest slope of a uniform reversal's energy against its polarisation, on the route where it's least, against the coercive fields along c of (111) HfO2 films with Ce, Y or Zr: 7.7 times as large on 5 values (mark 50%). This missed our marks. Films switch by nuclei and moving walls."], "members": [{"member": "Hf0.5Zr0.5O2", "note": "Not every route had a reversed state to search towards.", "r²SCAN+rVV10": 63.6, "r²SCAN": 66.5, "PBEsol": 62.5, "LDA": 63.6, "HSE06": 71.4}, {"member": "HfO2", "note": "Its own record lists a doubt. In LDA no saddle was found near the free path's top, so it has no value there.", "r²SCAN+rVV10": 37.5, "r²SCAN": 38.1, "PBEsol": 34.5, "HSE06": 34.6}, {"member": "ZrO2", "note": "No value, for a reason that its own record gives."}], "agreement": {"margin": 2.0, "all methods": {"on_each_member's_sign": {"agree": 2, "disagree": 0}, "on_each_pair's_order": {"agree": 1, "disagree": 0}}, "r²SCAN against r²SCAN+rVV10": {"on_each_member's_sign": {"agree": 2, "disagree": 0}, "on_each_pair's_order": {"agree": 1, "disagree": 0}, "mean_difference": 1.75, "mean_absolute_difference_as_percent_of_the_mean_size": 3.5, "mean_absolute_difference_in_changes_between_members_as_percent_of_their_mean_size": 8.8}, "PBEsol against r²SCAN+rVV10": {"on_each_member's_sign": {"agree": 2, "disagree": 0}, "on_each_pair's_order": {"agree": 1, "disagree": 0}, "mean_difference": -2.05, "mean_absolute_difference_as_percent_of_the_mean_size": 4.1, "mean_absolute_difference_in_changes_between_members_as_percent_of_their_mean_size": 7.3}, "HSE06 against r²SCAN+rVV10": {"on_each_member's_sign": {"agree": 2, "disagree": 0}, "on_each_pair's_order": {"agree": 1, "disagree": 0}, "mean_difference": 2.45, "mean_absolute_difference_as_percent_of_the_mean_size": 10.6, "mean_absolute_difference_in_changes_between_members_as_percent_of_their_mean_size": 41.0}}}, {"quantity": "the polarisation that reverses across the cation planes, in μC/cm²", "methods_and_checks": ["DFT, from structures that the learned potential PET-MAD proposed. Each semilocal functional has its own relaxations, and any other method is a single point on those of r²SCAN+rVV10. The nearest checks against measurements follow, for r²SCAN+rVV10. The polarisation by the tetragonal route, against spontaneous ones inferred from Y-doped HfO2 films: 12% off on 3 values (mark 20%). This met our marks. That polarisation, against √3 times the remanent one of (111) HfO2 films with Ce, Y or Zr: 2.1 times as large on 5 values (mark 20%); the changes are 46% off; 2 of 2 go the right way. This missed our marks. A remanent value counts only the part of a film that is polar and switches."], "members": [{"member": "Hf0.5Zr0.5O2", "note": "Its own record lists a doubt. In LDA, the reversed state of the route across the cation planes relaxed to a structure nearer to the tetragonal phase.", "r²SCAN+rVV10": 69.9, "r²SCAN": 70.4, "PBEsol": 70.1}, {"member": "HfO2", "r²SCAN+rVV10": 69.5, "r²SCAN": 70.1, "PBEsol": 69.5, "LDA": 70.3}, {"member": "ZrO2", "note": "No value, as the reversed state relaxed to a structure nearer to the tetragonal phase."}], "agreement": {"margin": 0.3, "all methods": {"on_each_member's_sign": {"agree": 2, "disagree": 0}, "on_each_pair's_order": {"agree": 0, "disagree": 0, "too_close_to_tell": 1}}, "r²SCAN against r²SCAN+rVV10": {"on_each_member's_sign": {"agree": 2, "disagree": 0}, "on_each_pair's_order": {"agree": 0, "disagree": 0, "too_close_to_tell": 1}, "mean_difference": 0.55, "mean_absolute_difference_as_percent_of_the_mean_size": 0.8, "mean_absolute_difference_in_changes_between_members_as_percent_of_their_mean_size": 25.0}, "PBEsol against r²SCAN+rVV10": {"on_each_member's_sign": {"agree": 2, "disagree": 0}, "on_each_pair's_order": {"agree": 1, "disagree": 0}, "mean_difference": 0.1, "mean_absolute_difference_as_percent_of_the_mean_size": 0.1, "mean_absolute_difference_in_changes_between_members_as_percent_of_their_mean_size": 50.0}}}]}